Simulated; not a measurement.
{"formula": "Ba2Mg17", "space_group": "R-3m", "property": "orbital make-up of the electronic states", "method": {"name": "r²SCAN, with Löwdin's projections of the states", "program": "our DFT code", "known_error": "In our tests on 61 crystals, our DFT code and VASP agreed within 0.05 eV on a centre and 1 point on a share nine times in ten, but another choice of orbitals often changes a share by 10 to 60% of itself, and typically moves a centre by 0.1 eV, or by 0.3 for an early metal's d and 0.7 for a metal's p."}, "notes": ["Our DFT code projects the states on free atoms' orbitals, made orthogonal by Löwdin's method, and our own script averages over energy, so counts and shares are approximate.", "A shell's centre is the mean energy of the middle 80% of its filled states, over all its element's atoms, and its marks are the means around their 10% and 90% points. Its count includes its share of the bonds, so a formally empty shell has one too.", "Energies are from the Fermi level, and states are counted down to −17 eV. A shell may have gaps between its marks, so its centre is a mean and needn't be a level. Weight in a distant band can pull a mark far out, and the centre too.", "Densities of states are of both spins, and are converged to about 5%, except beside narrow peaks and in dips. Those at the Fermi level are averaged over about 0.1 eV, so beside a steep edge they take in its tail.", "The empty d shell of Ba is projected on for the shares, and not for the counts.", "The d shell of Ba is wide enough to take in part of the neighbours' states, so its weight at the Fermi level can be too high.", "These states are calculated without spin–orbit coupling, which would split Ba 5p."], "caution": "Some of these results are doubtful; see the notes after them.", "structure": {"cell": {"a": 10.623, "c": 15.527}, "sites": [["Ba", "6c", 0, 0, 0.3388], ["Mg", "6c", 0, 0, 0.0976], ["Mg", "9d", 0.5, 0, 0.5], ["Mg", "18f", 0.2916, 0, 0], ["Mg", "18h", 0.1661, 0.8339, 0.1798]], "relaxed_in": "r²SCAN", "starting_structure": "a calculated one from the Materials Project"}, "values": {"filled_shells": {"Ba 5p": {"electrons_per_atom": 6.0, "centre_eV": -13.78, "lower_mark_eV": -13.8, "upper_mark_eV": -13.7}}, "states_at_the_fermi_level_per_eV_per_atom": 0.51, "mean_states_per_eV_per_atom_in_ranges_from_the_fermi_level": {"−1.5 to 0 eV": 0.5, "−0.3 to 0 eV": 0.55, "0 to 0.3 eV": 0.44, "0 to 1.5 eV": 0.4}, "shares_at_the_fermi_level_percent": {"Ba 5d": 27, "the rest": 73}, "states_at_the_fermi_level_per_eV_per_atom_of_its_element": {"Ba 5d": 1.32}}, "ground_state": {"method": "r²SCAN", "program": "our DFT code", "energy_above_hull_meV_per_atom": 0, "magnetic_order": "none"}, "notes_on_the_results": {"notes": ["Within 1.5 eV of the Fermi level the density of states, per eV and atom and averaged over about 0.1 eV, is highest (0.67) at the upper end of that range. Within 1.5 eV of the Fermi level it is lowest (0.29) at +0.65 eV.", "The rest of the states lies in shells that aren't named, such as most elements' outer s, or in no orbital, as between the atoms. At the Fermi level it is so large that the named shells are a poor description. Most metals' empty p shells aren't projected on, so their neighbours' counts and shares take in part of that weight."]}, "run_times": {"this_property": ["Our DFT code, r²SCAN single point with density of states, 2 runs (19 atoms, 5×5×5 k-mesh, 9×9×9 k-mesh for the density of states): 27 to 32 s each on 16 vCPUs (AMD EPYC).", "Of these, the runs added for the analysis of the shells (methods run: r²SCAN) used 8.5 vCPU-minutes.", "Of these, the runs added for the analysis of the Fermi level (methods run: r²SCAN) used 7.2 vCPU-minutes.", "A calculation may also rest on runs that weren't added for it."]}}